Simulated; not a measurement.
{"formula": "Sc2O(TeO3)2", "space_group": "C2/c", "property": "relaxed structure and formation energy", "method": {"name": "r²SCAN", "program": "dft", "known_error": "On oxides and halides in our tests, it missed measured formation enthalpies by 0.07 eV per atom and volumes by 1% on average. Its competing phases and elements may have used any of our builds. Put on one zero, their energies agreed within 0.13 meV per atom in nine of ten, but about one magnetic run in fifty ended in another state."}, "notes": ["A learned potential took the relaxation's first steps, and DFT finished it. No distortion of lower symmetry was looked for, except any that an order of spins or orbitals brings, so the crystal may be unstable against one.", "The values with spin–orbit coupling rest on a further run, with no atom moved. All the others leave it out.", "The hull is built from a list of measured and predicted phases of these elements, in the same method. Most of those were relaxed by a learned potential and then loosely by DFT, which in a few left the potential's cell as it was.", "In our tests the cohesive energies of 22 transition metals missed by 0.4 eV per atom on average, and a compound carries its elements' errors in proportion.", "A label such as O1 counts that element's sites, in the structure's order.", "The formation energy is relative to hcp Sc (ferromagnetic in r²SCAN, unlike the real metal; the moments lower that metal by about 40 meV per Sc atom), trigonal Te and O₂ molecules.", "Our list of phases has no other structure of this formula, so none was compared.", "The gap in r²SCAN is typically 20 to 30% too narrow, by our tests."], "structure": {"cell": {"a": 9.273, "b": 8.039, "c": 9.933, "beta": 115.13}, "sites": [["Sc", "8f", 0.131, 0.0734, 0.4396], ["Te", "8f", 0.2154, 0.2549, 0.8009], ["O", "4e", 0, 0.9455, 0.25], ["O", "8f", 0.0992, 0.118, 0.0732], ["O", "8f", 0.1942, 0.4296, 0.0786], ["O", "8f", 0.2209, 0.2846, 0.3563]], "relaxed_in": "r²SCAN", "before_relaxation": {"source": "a calculated one from the Alexandria database", "space_group": "C2/c", "cell": {"a": 9.318, "b": 8.135, "c": 10.019, "beta": 114.93}, "sites": [["Sc", "8f", 0.1314, 0.0721, 0.44], ["Te", "8f", 0.214, 0.2546, 0.8005], ["O", "4e", 0, 0.9407, 0.25], ["O", "8f", 0.0993, 0.1163, 0.0746], ["O", "8f", 0.1931, 0.4287, 0.0773], ["O", "8f", 0.222, 0.2838, 0.3578]]}}, "values": {"formation_energy_eV_per_atom": -2.284, "energy_above_hull_meV_per_atom": 80, "cohesive_energy_eV_per_atom": 5.24, "band_gap_eV": 3.94, "gap_is_direct": false, "least_direct_gap_eV": 4.0, "density_g_per_cm3": 4.53, "volume_Å3_per_atom": 15.24, "magnetic_order": "none", "formation_energy_with_spin_orbit_eV_per_atom": -2.274, "band_gap_with_spin_orbit_eV": 3.91, "least_direct_gap_with_spin_orbit_eV": 3.97, "dimensions_of_bonding": 3, "is_polar": false, "nearest_neighbours_Å": {"Te–O": 1.87, "Sc–O": 2.03}, "neighbours": {"Sc": "6 O at 2.03 to 2.22 Å [ScO₆ octahedron, angles 76 to 112°]", "Te": "4 O (3 at 1.87 to 1.93 and 1 at 2.45 Å) [TeO₃ trigonal pyramid]", "O1": "2 Sc at 2.03 Å (119° apart) and 2 Te at 2.45 Å", "O2": "1 Te at 1.93 Å and 2 Sc at 2.12 and 2.13 Å", "O3": "1 Te at 1.87 Å and 1 Sc at 2.06 Å (Te–O–Sc 110°)", "O4": "1 Te at 1.92 Å and 2 Sc at 2.20 and 2.22 Å"}, "shortest_distances_of_other_pairs_Å": {"Sc–Sc": 3.35}, "lowest_mixture_of_other_formulas": [{"formula": "Sc2Te5O13", "space_group": "P-1", "share_of_atoms": 0.606, "formation_energy_eV_per_atom": -1.791, "structure_is_from": "the Materials Project"}, {"formula": "Sc6TeO12", "space_group": "R-3", "share_of_atoms": 0.384, "formation_energy_eV_per_atom": -3.33, "structure_is_by_analogy": true}, {"formula": "Te", "share_of_atoms": 0.01}], "energy_above_that_mixture_meV_per_atom": 80}, "notes_on_the_results": {"notes": ["Through its 6 O, Sc shares edges with 2 Sc and 1 Te, and corners with 1 Sc (Sc–O–Sc 119°) and 5 Te. Through its 4 O, Te shares an edge with 1 Sc, and corners with 5 Sc and 1 Te (Te–O–Te 98°).", "The relaxed crystal is itself among the listed phases, one from Alexandria.", "No moments survive from a start with parallel spins.", "The band gap is indirect, from Γ to a point near k = (0.19, 0.39, 0.41). The least direct gap lies at a point near k = (0.13, 0.33, −0.53). Here k is in the reciprocal axes of the conventional cell."]}, "run_times": {"relaxation_and_ground_state": ["The learned potential PET-MAD, first guess at the structure, which DFT may not use (22 atoms): 11 s on 4 vCPUs (AMD EPYC).", "r²SCAN single point, 2 runs (22 atoms): 9 s (36 k-points, spin-polarised) and 9 s (128 k-points) on 16 vCPUs (AMD EPYC).", "r²SCAN single point (22 atoms, 24 k-points): 9 s on 4 vCPUs (AMD EPYC).", "r²SCAN relaxation (22 atoms, 36 k-points, 9 steps): 13 s on 16 vCPUs (AMD EPYC).", "r²SCAN single point with band energies, 2 runs (22 atoms, 36 k-points): 7 s (bands at 22 k-points) and 15 s (bands at 76 k-points) on 16 vCPUs (AMD EPYC).", "r²SCAN+SOC single point with band energies (22 atoms, 24 k-points, bands at 14 k-points): 16 s on 16 vCPUs (AMD EPYC).", "Together these used 20 vCPU-minutes."]}}